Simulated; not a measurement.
{"molecule": "Bi(OMe)3", "what": "The cross section and rate for the ionisation of trimethoxobismuth by electrons, with its polarisability, in the gas", "formula": "C3H9BiO3", "ligands": {"OMe": "methoxo"}, "about": "Each species is calculated as one molecule in vacuum, in its lowest form found. Molecules are chosen to fill series, and some have never been made.", "series": ["The ions of M(OMe)3, in the gas", "The ions of BiX3, in the gas", "The ions of Bi(OMe)ₙ, in the gas"], "method": {"structure": "The lowest form found of the neutral, a singlet, from starts that the learned potential OrbMol-v2 proposed. It was relaxed in ωB97X-D3(BJ), in PySCF.", "cross_section": "The binary-encounter-Bethe (BEB) model of Kim and Rudd (Phys. Rev. A 50, 3954), a formula with no fitted constant, on the binding and kinetic energies of Hartree–Fock orbitals from PySCF 2.15.1. Those are in def2-TZVP. The level with the largest share (47%) of the orbital that ωB97X-D3(BJ)'s ion lacks is moved to ωB97M-V's vertical ionisation energy, as is any that lies above that, and the others keep Hartree–Fock's energies, which are often too deep. The rates depend strongly on those levels, so they're rougher than the peak. It's the total over all the ions that a collision gives, but leaves out excitation followed by autoionisation. Orbitals of like energies are listed together. Atoms beyond Ne have that basis uncontracted, and SBKJC core potentials, after Huo and Kim (Chem. Phys. Lett. 319, 576). Ionisation from those cores is left out.", "on_G₀W₀'s_levels": "The same sum, on ωB97X-D3(BJ)'s orbitals in that basis, with their binding energies from PySCF's G₀W₀ (density-fitted, by analytic continuation), and with no level moved. Each estimates a band of the photoelectron spectrum, without spin–orbit coupling, though beyond about 20 eV a real band often breaks up into satellites. Levels that DFT puts deeper than 40 eV only keep DFT's energies, and are marked so. A level's make-up is Löwdin's, in the free atoms' orbitals.", "dipole_and_polarisability": "ωB97M-V without its VV10 term, in PySCF, with all electrons in x2c-TZVPPall and diffuse functions. The polarisability is the electronic part alone, from the dipole in small static fields."}, "checks_against_measurements": ["On 13 measured peak cross sections of main-group molecules (etchants, CO2 and halides of Si, Ga, Ge and Sn), BEB on Hartree–Fock's levels is off by a mean of 1.54 Å² (20.6%), and it misses the limits that were set beforehand (20% in values, 50% in their differences, and 85% of those with the right sign). Its mean signed error is -9.8%, and its largest is 3.71 Å². Its differences between related molecules are 38% off, and 10 of the 11 that are clearly not zero have the right sign. On those 13, BEB on G₀W₀'s levels is off by 22.7%, and misses the limits too. On 7 more (alcohols, oxides of nitrogen and C2H2), which are too few to judge, the two are off by 12.5% and 20.6%, or 16.1% and 19.5% with a rough value for SiMe4.", "The rates, and the cross sections away from the peak, aren't checked.", "On 240 measured photoelectron bands up to 20 eV, of 50 small closed-shell molecules with no metal (matched in order), G₀W₀ is off by a mean of 0.24 eV (1.6%) and at most 1.0 eV, which passes the limit of 3% that was set beforehand. On 58 measured first bands of closed shells, many with heavy atoms, G₀W₀ is off by a mean of 0.15 eV (1.3%) and at most 0.5 eV, which passes the limit of 3% that was set beforehand. Radicals' aren't checked.", "On 16 measured polarisabilities (of hydrides, halides, three metallocenes and OsO4), ωB97M-V is off by a mean of 0.31 Å³ (3.6%), which passes the limit of 6% that was set beforehand, as do its trends. It had no case like this one, so this counts as unchecked."], "vertical_ionisation_energy_eV": {"ωB97M-V": 9.72, "PBE0-D3(BJ)": 9.34, "r²SCAN-D4": 8.99, "B2GP-PLYP-D3(BJ)": 9.84, "CCSD(T)": 9.86}, "Hartree–Fock_orbitals_[binding_eV,kinetic_eV,electrons]": [[11.0, 40.9, 2], [11.5, 54.1, 4, "moved to the ionisation energy"], [12.1, 47.8, 6], [14.0, 44.0, 2], [15.9, 37.3, 2], [16.0, 40.9, 8], [16.8, 31.8, 2], [17.2, 34.6, 4], [20.6, 31.4, 2], [24.3, 41.9, 4], [25.1, 36.5, 2], [35.4, 70.3, 4], [36.1, 65.5, 2], [306.5, 436.1, 6], [558.8, 794.5, 6]], "BEB_cross_section_Å²": {"10 eV": 0.0536, "12 eV": 0.562, "15 eV": 2.04, "20 eV": 5.34, "30 eV": 10.8, "50 eV": 15.6, "70 eV": 17.0, "100 eV": 16.9, "200 eV": 13.8, "500 eV": 8.25, "1000 eV": 5.04}, "its_peak": {"eV": 81, "Å²": 17.1}, "BEB_rate_coefficient_for_Maxwellian_electrons_m³_per_s": {"kT = 2 eV": {"value": 3.4e-16, "with_the_methods'_highest_and_lowest_ionisation_energies": [3.3e-16, 4.7e-16]}, "kT = 3 eV": {"value": 2.9e-15, "with_the_methods'_highest_and_lowest_ionisation_energies": [2.8e-15, 3.5e-15]}, "kT = 5 eV": {"value": 2e-14, "with_the_methods'_highest_and_lowest_ionisation_energies": [1.9e-14, 2.2e-14]}, "kT = 10 eV": {"value": 1.1e-13, "with_the_methods'_highest_and_lowest_ionisation_energies": [1.1e-13, 1.1e-13]}}, "on_G₀W₀'s_levels": {"G₀W₀_levels_[binding_eV,kinetic_eV,electrons,make-up]": [[10.0, 55.9, 6, "74% O 2p"], [10.8, 51.5, 4, "65% O 2p"], [11.1, 40.3, 2, "47% O 2p, 23% Bi 6p"], [12.9, 49.6, 2, "45% O 2p"], [14.7, 36.1, 6, "47% C 2p, 25% O 2p"], [14.8, 42.3, 4, "40% O 2p, 36% C 2p"], [15.5, 29.4, 2, "46% C 2p, 23% H 1s"], [15.7, 35.2, 4, "38% C 2p, 35% O 2p"], [18.9, 33.8, 2, "34% Bi 6s"], [21.6, 43.9, 4, "37% C 2s, 32% H 1s"], [22.2, 34.2, 2, "31% C 2s, 22% H 1s"], [29.7, 70.5, 4, "67% O 2s"], [30.4, 64.0, 2, "63% O 2s"], [280.5, 435.6, 6, "99% C 1s", "DFT's"], [522.4, 793.9, 6, "100% O 1s", "DFT's"]], "BEB_cross_section_Å²": {"10 eV": 0.00243, "12 eV": 0.829, "15 eV": 2.59, "20 eV": 6.69, "30 eV": 12.7, "50 eV": 17.9, "70 eV": 19.2, "100 eV": 18.9, "200 eV": 15.3, "500 eV": 9.1, "1000 eV": 5.54}, "its_peak": {"eV": 78, "Å²": 19.3}, "BEB_rate_coefficient_for_Maxwellian_electrons_m³_per_s": {"kT = 2 eV": 4.4e-16, "kT = 3 eV": 3.7e-15, "kT = 5 eV": 2.4e-14, "kT = 10 eV": 1.3e-13}, "agreement": "Its first level, at 9.97 eV, is 2% above ωB97M-V's vertical ionisation energy without its spin–orbit shift. Its peak is 13% above that on Hartree–Fock's levels, and its rate at kT = 3 eV is 27% above theirs."}, "in_ωB97M-V": {"dipole_moment_D": 0.6, "mean_polarisability_Å³": 13.7}, "atoms_in_ωB97X-D3(BJ)_Å": "Bi 0.000 0.000 0.000; C -0.054 1.323 2.743; O -0.434 0.187 1.990; H -0.694 1.379 3.640; H 0.998 1.254 3.077; H -0.174 2.261 2.174; C 1.852 2.417 -0.079; O 0.542 1.944 -0.332; H 1.996 2.658 0.991; H 2.624 1.686 -0.374; H 2.010 3.340 -0.662; C 2.576 -0.732 1.453; O 1.886 -0.760 0.217; H 1.911 -0.951 2.307; H 3.051 0.251 1.630; H 3.370 -1.496 1.429", "run_times": ["ωB97X-D3(BJ) relaxations of a neutral species, with its vibrations, and its single points in four functionals and with spin–orbit coupling, and its ions at that structure, its Hartree–Fock orbitals and its dipole in small fields, in PySCF (16 atoms): 767 s on 8 vCPUs (AMD EPYC).", "ωB97X-D3(BJ) single points of a neutral and its cation, with the neutral's Hartree–Fock orbitals and G0W0 levels, in PySCF (16 atoms): 110 s on 8 vCPUs (AMD EPYC)."]}